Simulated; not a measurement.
{"formula": "SrY2O4", "space_group": "Fd-3m", "property": "point defect", "of": {"defect": "V on Y's site"}, "method": {"name": "r²SCAN supercell at one k-point, searched from several starting structures in PBEsol, relaxed in VASP, given its energies by single points in our DFT code, corrected for its size, and set against HSE06's band edges", "program": "VASP 6.6.1 for the supercells' structures, with our DFT code for their energies, our DFT code for the band edges and the permittivity, and pydefect 0.10.1 for the correction", "known_error": "Twenty-nine levels of Ti to Cu, nearly all in tetrahedral semiconductors, were 0.2 eV from measured ones on average, but both in gaps of over 3.5 eV were 0.8 too high; formation energies were 0.5 eV off for Schottky and Frenkel pairs, nearly all in halides, and a like calculation of neutral oxygen vacancies was 0.8 eV off. All those tests but the oxygen vacancies' had VASP's energies for the supercells, and not our DFT code's. The cells weren't relaxed again in our DFT code, which would usually change the energies only slightly. A capture's relaxation and emission peak are more sensitive to that."}, "notes": ["Where V has a partly filled d or f shell, its levels are less sure, since r²SCAN misplaces such a shell.", "The remaining notes are on the crystal's structure and ground state.", "The gap in r²SCAN is typically 20 to 30% too narrow, by our tests."], "caution": "Some of these results are doubtful; see the notes after them.", "values": {"host_band_gap_eV": 5.28, "stable_charges": [2, 1, 0, -1], "transition_levels": [{"charges": "+2/+1", "above_valence_band_eV": 2.22, "below_conduction_band_eV": 3.05}, {"charges": "+1/0", "above_valence_band_eV": 3.09, "below_conduction_band_eV": 2.19}, {"charges": "0/-1", "above_valence_band_eV": 4.11, "below_conduction_band_eV": 1.16}], "formation_energy_with_fermi_level_at_valence_band_top_eV": {"+2": -4.05, "+1": -1.83, "0": 1.25, "-1": 5.37}, "formation_energy_with_fermi_level_in_mid_gap_eV": 0.81, "growth_for_these_energies": {"favours_the_defect": "most", "chemical_potentials_from_elements_at_0_K_eV": {"V": -0.02, "Y": -2.6}, "in_equilibrium_with": ["the phases into which the crystal would decompose, in its place", "solid SrO from the Materials Project", "solid Y₂O₃ from the Materials Project", "solid Sr₃V₂O₆ (structure by analogy)"]}, "unpaired_electrons": {"+2": 0, "+1": 1, "0": 2, "-1": 3}, "capture_of_a_carrier": {"charge_before": 2, "captures": "electron", "zero_phonon_line_eV": 3.05, "relaxation_energy_eV": 0.95, "mean_phonon_energy_meV": 70, "huang_rhys_factor": null, "classical_barrier_to_nonradiative_capture_eV": null, "emission_peak_if_radiative_eV": 2.1, "emission_width_at_300_K_eV": 0.65}}, "structure": {"origin_choice": 2, "cell": {"a": 9.78}, "sites": [["Sr", "8a", 0.125, 0.125, 0.125], ["Y", "16d", 0.5, 0.5, 0.5], ["O", "32e", 0.2669, 0.2669, 0.2669]], "relaxed_in": "r²SCAN", "starting_structure": "a calculated one from the Open Quantum Materials Database"}, "ground_state": {"method": "r²SCAN", "program": "our DFT code", "energy_above_hull_meV_per_atom": 26, "magnetic_order": "none"}, "notes_on_the_results": {"notes": ["Charges from +2 to −2 were calculated, in a supercell of 56 atoms whose images lie 9.8 Å apart. There, at one mean-value k-point, away from Γ, VASP relaxed 25 defect structures with PBEsol, and then, with r²SCAN, the best at each charge that the defect held. A relaxation stops, often at its first step in the second functional, once it is predicted to gain under 4 meV more in the first or 8 meV in the second, and that gain is counted. One that runs out of steps may have up to 50 meV left. The size correction (after Kumagai and Oba) uses a static permittivity of 13.0.", "Aligned by the mean electrostatic potential, HSE06's valence-band top lies 0.72 eV below r²SCAN's, and its conduction-band bottom 0.19 eV above r²SCAN's, whose gap is 4.36 eV with the supercell's settings. Unless it is said below, a deep level stays put while those edges move, so its depth changes by that edge's shift.", "The formation energies and levels are from single points in our DFT code with r²SCAN, at the same k-point, on the structures that VASP relaxed: the perfect cell's and the defect's at charges of +2, +1, 0, −1 and −2. The elements' energies are our DFT code's too, as the chemical potentials are. The structures, the spins, the orbitals that decide which states count and the relaxation that follows a capture are VASP's. So are r²SCAN's own gap and band edges above.", "At a charge of +2, it has 6 O at 1.91 to 1.97 Å, where Y had 6 O at 2.29 Å. At a charge of +1, with one unpaired electron and 92% of the atoms' spin on one V, it has 6 O at 1.94 to 2.07 Å, where Y had 6 O at 2.29 Å. At a charge of 0, with two unpaired electrons and 99% of the atoms' spin on one V, it has 6 O at 2.11 to 2.14 Å, where Y had 6 O at 2.29 Å. At a charge of −1, with three unpaired electrons and 96% of the atoms' spin on one V, it has 6 O at 2.24 Å, where Y had 6 O at 2.29 Å.", "These energies put the crystal 16 meV per atom above its competing phases of other formulas, which is within the functional's error, so it is taken as level with them, which narrows the chemical potentials' range or fixes them.", "At a charge of +2 the defect can capture an electron from the conduction-band bottom, which frees 3.05 eV. The atoms then move, and give 0.95 eV to phonons, so the emission peaks at 2.10 eV. Of that relaxation, 0.40 eV is the correction for the cell's size, mostly for the ions' polarisation beyond it. The motion and its forces are only those within the cell. By the forces that set off that motion, the phonons' mean energy is 70 meV. That makes the band 0.61 eV wide at half its height in the cold, and 0.65 eV at 300 K. The classical barrier to capture and the Huang–Rhys factor are too sensitive to the small forces that were left on the initial structure to be given. Any error in HSE06's gap passes into these energies. Stiff modes rule the phonons' mean energy, so a Huang–Rhys factor made from it would be a lower bound. This isn't the light of a transition within V's own d or f shells, which wasn't calculated. In our tests in GaN, this method's emission peaks were 0.15 to 0.9 eV too low.", "With the Fermi level at the valence-band top, the formation energy is 13.21 eV at a charge of −2. By these runs that charge is never stable, and in a larger cell the defect may not keep it.", "O₂ is taken as no richer than at 1000 K and 1 bar, and all else is at 0 K. With the Fermi level less than 2.03 eV above the valence-band top its energy is below zero, so it would form until it had pushed the Fermi level back.", "Only the nearest neighbours are listed, so longer bonds may be left out. HSE06 often makes so wide a gap too narrow, by a few tenths of an eV or, in the widest, by over 2 eV, so levels may lie further from one edge or both than is given, and one just inside the true gap may be missed. The edges' error also passes into the formation energies of charged states, and of those with a shallow or localised carrier.", "The remaining notes are on the crystal's structure and ground state.", "The crystal lies 26 meV per atom above another structure of this formula, a measured one (COD 2002282) in space group Pnma."]}, "run_times": {"this_property": ["Our DFT code, r²SCAN single point (14 atoms, 4×4×4 k-mesh): 7 s on 4 vCPUs (AMD EPYC).", "Our DFT code, HSE06 single point with band energies (14 atoms, 3×3×3 k-mesh, bands at 1 k-point): 18 s on 16 vCPUs (AMD EPYC).", "Our DFT code, r²SCAN single point with band energies (14 atoms, 5×5×5 k-mesh, bands at 4 k-points): 9 s on 4 vCPUs (AMD EPYC).", "Our DFT code, r²SCAN DFPT Γ-point phonons, permittivity and Born charges with their ground state (14 atoms, 4×4×4 k-mesh, further k-points of its own for the field's response): 29 s on 16 vCPUs (AMD EPYC).", "pydefect, finite-size charge corrections, 28 runs: 2 to 3 s each on 4 vCPUs, summing to 57 s.", "Our DFT code, r²SCAN single point, 6 runs (56 atoms, 1 k-point): from 36 s to 2.7 min (spin-polarised) on 4 vCPUs (Intel Xeon), summing to 7.6 min.", "Its runs, timed or not, include those on the perfect crystal, and any on an element, but not those behind its hull of competing phases."]}}